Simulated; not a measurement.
{"formula": "HfNbSi2", "space_group": "Pmc2_1", "property": "plasma frequency and Fermi velocity", "method": {"name": "r²SCAN", "program": "The DFT code and BoltzTraP2 26.3.1", "known_error": "In our tests on 28 metals, its plasma frequencies missed the measured ones by 13% in the median and were mostly too high, most of all in the magnets Fe and FeSn, at 1.7 and 2.6 times the measured."}, "notes": ["BoltzTraP2 interpolated the bands from 1755 irreducible k-points. The sums over the Fermi surface are at 300 K, without spin–orbit coupling. The plasma frequency is Drude's, unscreened. All electrons are taken to have one mean free path λ, which isn't calculated. Correlations that make electrons heavier are left out."], "structure": {"cell": {"a": 3.753, "b": 5.127, "c": 6.696}, "sites": [["Hf", "2a", 0, 0.1219, 0], ["Nb", "2b", 0.5, 0.3708, 0.351], ["Si", "2a", 0, 0.3895, 0.6318], ["Si", "2b", 0.5, 0.1167, 0.7188]], "relaxed_in": "r²SCAN", "starting_structure": "a calculated one from the Alexandria database"}, "values": {"plasma_frequency_eV": 3.96, "rms_fermi_velocity_1e5_m_per_s": 4.77, "resistivity_times_mean_free_path_1e-16_ohm_m2": 16.3, "lowest_plasma_frequency_eV": 3.54, "highest_plasma_frequency_eV": 4.56, "resistivity_times_mean_free_path_along_best_axis_1e-16_ohm_m2": 11.8, "resistivity_times_mean_free_path_along_worst_axis_1e-16_ohm_m2": 22.4}, "ground_state": {"method": "r²SCAN", "program": "dft", "energy_above_hull_meV_per_atom": 80, "magnetic_order": "none"}, "notes_on_the_results": {"notes": ["The plasma frequency is 4.56 eV along a, 3.70 along c and 3.54 along b, with a root mean square of 3.96. On their own k-mesh, these sums have 0.42 states per eV and atom at the Fermi level.", "The resistivity times λ is 11.8 × 10⁻¹⁶ Ω m² along a, 18.3 along c and 22.4 along b, with a harmonic mean of 16.3."]}, "run_times": {"this_property": ["r²SCAN single point with band energies (8 atoms, 360 k-points, bands at 105 k-points): 44 s on 4 vCPUs (Intel Xeon).", "r²SCAN single point with band energies, 6 runs (8 atoms, 360 k-points): from 8 s (bands at 320 k-points) to 33 s (bands at 1,755 k-points) on 16 vCPUs, summing to 96 s.", "BoltzTraP2, band interpolation and Boltzmann transport, 4 runs (8 atoms, 5 bands): from 6 s (260 irreducible k-points) to 14 s (1,755 irreducible k-points) on 4 vCPUs (AMD EPYC), summing to 33 s.", "Together these used 31 vCPU-minutes."]}}